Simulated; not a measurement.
{"formula": "PbAtBr2", "space_group": "C2/m", "property": "refractive index and optical absorption", "method": {"name": "r²SCAN with spin–orbit coupling, by independent particles, with the shift that would give HSE06's gap without the coupling, and without excitons, local fields or phonons", "program": "dft", "known_error": "In our tests it missed 15 measured gaps of compounds of Tl, Pb or Bi by 0.4 eV on average, mostly too low, and eight refractive indices were 4% too high."}, "notes": ["Each transition is smeared by 0.1 eV, which limits how well an onset is placed.", "If this is a halide perovskite, its gap with the coupling is far too narrow: in our tests by 0.5 eV with germanium, and in static cubic cells by 1.1 to 2.1 with tin and 1.5 with lead.", "The remaining notes are on the crystal's structure and ground state.", "Nearly all the compounds of At from which the hull is built are copies of like elements' compounds, so a missing competing phase is likelier than usual.", "Spin–orbit coupling, left out unless a result names it, is strong in At. In our r²SCAN tests it raised four astatides' formation energies by 0.2 eV per At atom, lowered KAtF₄'s by as much, and narrowed the astatides' gaps by up to 0.9 eV.", "The ground state's two gaps alone don't show whether spin–orbit coupling has inverted the bands.", "Without spin–orbit coupling, the gap in r²SCAN+rVV10 of a compound of Pb, Bi or Po can be far wider than the real one, as it is in PbTe and Bi₂Te₃.", "With spin–orbit coupling a gap in r²SCAN+rVV10 is usually too narrow, unless the bands are inverted, so it needn't be nearer the real one than the gap without."], "structure": {"cell": {"a": 19.15, "b": 4.477, "c": 8.126, "beta": 110.24}, "sites": [["Pb", "4i", 0.2253, 0, 0.2183], ["At", "4i", 0.0414, 0, 0.1875], ["Br", "4i", 0.1757, 0, 0.5689], ["Br", "4i", 0.3399, 0, 0.0471]], "relaxed_in": "r²SCAN+rVV10", "starting_structure": "a guess, made by putting other elements into another crystal's structure, with its cell estimated from like compounds, by learned potentials and a fit to DFT's volumes"}, "values": {"refractive_index_at_long_wavelengths": 2.35, "electronic_permittivity": 5.61, "refractive_index_at_589_nm": 2.58, "refractive_index_at_589_nm_by_polarisation": {"along b": 2.24, "at 28° from a": 2.38, "at 48° from c": 3.12}, "birefringence_at_long_wavelengths": 0.641, "birefringence_at_589_nm": 0.875, "abbe_number": null, "onset_of_direct_absorption_at_1_per_μm_eV": 1.74, "onset_above_band_gap_eV": 0.08, "onset_of_direct_absorption_at_10_per_μm_eV": 2.88, "direct_absorption_at_589_nm_per_μm": 5.7, "efficiency_of_an_ideal_solar_cell_0.5_μm_thick_by_direct_absorption_percent": 26.4}, "ground_state": {"method": "r²SCAN+rVV10", "program": "dft", "energy_above_hull_meV_per_atom": 62, "magnetic_order": "none"}, "notes_on_the_results": {"notes": ["Every transition is moved up by 0.59 eV, which without the coupling would make the least direct gap 2.17 eV, as in HSE06. The coupling narrows r²SCAN's least direct gap by 0.43 eV, to 1.15 eV, which the shift makes 1.74 eV. It narrows r²SCAN's band gap by 0.45 eV, and the same change turns the 2.10 eV in HSE06 into 1.66 eV.", "The absorption at 589 nm is rough: near that height above the edge, a sum on this k-mesh without the coupling can give over three times the converged absorption.", "Some polarisation reaches 1 per μm at 1.74 eV, and at 1.98 eV all of them do, a spread of 0.24 eV. The first polarisation lies at 40° from a and the last along b, 90° apart.", "Up to 9 eV, the mean ε₂, smoothed by 0.1 eV, has peaks of 1.8 at 2.3 eV, 7.5 at 3.2 eV, 5.3 at 4.9 eV and 5.2 at 7.1 eV.", "Light of 589 nm lies above the direct gap, so the index there is the real part of a complex one, which we haven't tested and which can change fast with the wavelength. The mean index doesn't rise from 656 nm to 486, where it is 2.62 and 2.55, so it has no Abbe number.", "The mean indices, the absorption, its onsets and the efficiency are from n and k averaged over the three principal polarisations, whose permittivities are the eigenvalues of the complex tensor. The electronic permittivity is the mean of those eigenvalues in the static limit, and so needn't be the mean index squared. At 589 nm the three polarisations have indices of 2.24, 2.41 and 3.09, and coefficients 4πk/λ of 1.2, 3.5 and 12 per μm. The principal polarisations aren't all linear here, so their indices differ from those of linear ones, which give the birefringence. The onsets that are given for single polarisations are for linear ones, which needn't be these. Where the polarisations differ much, a real film or powder can be far from their mean, depending on its grains' size and orientation.", "Sunlight (AM1.5G) offers 23.7 mA/cm² above the band gap of 1.66 eV, of which a film 500 nm thick on a mirror, with no reflection at its front, absorbs 21.1 by direct transitions. With only the radiative loss of a perfect absorber with that gap, a film's efficiency would be 26.4%.", "Without the coupling, by the same functional and shift, absorption would reach 1 per μm at 2.56 eV, which is 0.46 eV above its band gap of 2.10 eV; the spread between polarisations would be 0.84 eV; the index at 589 nm would be 2.45; a film's efficiency would be 11.0%.", "HSE06's own gap with the coupling is 1.55 eV, where this spectrum takes 1.66."]}, "run_times": {"this_property": ["r²SCAN single point, 2 runs (8 atoms): 10 s (36 k-points) and 25 s (135 k-points) on 4 vCPUs (Intel Xeon).", "r²SCAN single point with band energies (8 atoms, 36 k-points, bands at 87 k-points): 11 s on 16 vCPUs (Intel Xeon).", "r²SCAN single point with band energies, 2 runs (8 atoms, 36 k-points): 18 s (bands at 26 k-points) and 25 s (bands at 42 k-points) on 4 vCPUs (Intel Xeon).", "HSE06 single point with band energies (8 atoms, 36 k-points, bands at 6 k-points): 32 s on 16 vCPUs (Intel Xeon).", "r²SCAN+SOC single point with band energies (8 atoms, 36 k-points, with a search for the band edges over many further k-points): 7.8 min on 16 vCPUs (Intel Xeon).", "r²SCAN+SOC single point with independent-particle optics (8 atoms, 36 k-points, 972-point k-mesh for the optics, 110 empty bands): 41 min on 16 vCPUs (Intel Xeon).", "r²SCAN single point with independent-particle optics (8 atoms, 36 k-points, 972-point k-mesh for the optics, 55 empty bands): 2.5 min on 16 vCPUs (Intel Xeon).", "r²SCAN single point with independent-particle optics (8 atoms, 60 k-points, 55 empty bands, k·p interpolation between the k-points): 14 min on 4 vCPUs (Intel Xeon).", "Together these used 15 vCPU-hours."]}}